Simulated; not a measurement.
{"formula": "LiLaEuS3", "space_group": "C2/m", "property": "Mössbauer parameters", "of": {"nucleus": "151Eu"}, "method": {"name": "r²SCAN", "program": "dft", "known_error": "In our tests its isomer shifts missed 26 measured ones by 1.3 mm/s on average, of a range of 14."}, "notes": ["The parameters are for atoms at rest. Velocities are for the γ ray of 21.54 keV. The coupling is eQVzz, for the ground level's tabulated quadrupole moment Q of +903 mb (Stone, IAEA, INDC(NDS)-0833, 2021).", "The isomer shift is against EuF₃, from the density at the nucleus by a straight line that is fitted to the measured shifts of 26 sites. It spreads the shifts of Eu(II) about half as widely again as they are measured. For Eu(III) it has held only in oxides and a fluoride. Beside Cl and Br, r²SCAN left that ion partly divalent, and its shift 4 mm/s too low. We haven't compared this nucleus's calculated couplings with measured ones.", "Spin–orbit coupling is left out, which can move the gradients at and beside Eu. In our tests it moved some heavy elements' by next to nothing, and Bi's in Bi₂Se₃ by over half.", "The gradients are those of the magnetic state, whose order, uneven filling of the orbitals or slight distortion can give a site a gradient or an asymmetry that the structure's symmetry forbids.", "In a metal, Eu that is really trivalent or of intermediate valence can come out too nearly divalent, with a shift that is several mm/s too low.", "The remaining notes are on the crystal's structure and ground state.", "r²SCAN can make the volume of a compound of divalent Eu 5% too small.", "r²SCAN can choose the wrong magnetic order in a metal."], "caution": "The crystal's structure or ground state is in some doubt; see the notes after the results.", "structure": {"cell": {"a": 17.512, "b": 4.043, "c": 8.347, "beta": 104.33}, "sites": [["Li", "4i", 0.0066, 0, 0.3023], ["La", "4i", 0.3333, 0, 0.3992], ["Eu", "4i", 0.3694, 0, 0.9327], ["S", "2a", 0, 0, 0], ["S", "2d", 0, 0.5, 0.5], ["S", "4i", 0.1637, 0, 0.3477], ["S", "4i", 0.1763, 0, 0.8414]], "relaxed_in": "r²SCAN", "starting_structure": "a calculated one from the Open Quantum Materials Database"}, "values": {"sites": {"Eu": {"isomer_shift_mm_per_s": -11.7, "quadrupole_coupling_mm_per_s": -7.99, "Vzz_1e21_V_per_m2": -6.36, "asymmetry": 0.77, "Vzz_axis": "along b"}}}, "ground_state": {"method": "r²SCAN", "program": "dft", "energy_above_hull_meV_per_atom": 50, "magnetic_order": "antiferromagnetic", "kind_of_order_is_decided_in_this_method": false}, "notes_on_the_results": {"notes": ["No hyperfine field is given, since in our tests at Eu and Gd its contact part was 3 to 8 times the whole measured field.", "The remaining notes are on the crystal's structure and ground state.", "The magnetic order is undecided, since the lowest states are too close to rank with confidence.", "r²SCAN puts europium's filled 4f states too high, which often closes a gap. In that functional the crystal's electrons nearly fill whole bands, so the real one may well be a semiconductor."]}, "run_times": {"this_property": ["r²SCAN single point with electric field gradients, 2 runs (24 atoms, spin-polarised): 1.9 min (144 k-points) and 5.4 min (400 k-points) on 16 vCPUs (Intel Xeon)."]}}